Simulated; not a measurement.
{"formula": "CaFeSi2O6", "space_group": "C2/c", "property": "the elastic constants, and the bulk, shear and Young's moduli", "method": {"name": "small strains, starting from the crystal as relaxed in revTPSS", "program": "VASP 6.6.1", "run_in": "revTPSS", "as_run": ["VASP strained the relaxed crystal, in revTPSS."], "in_general": "The cell is strained slightly along each independent direction, its atoms are relaxed, and the elastic constants are read from the stresses, in the ground state's own method and magnetic order. The moduli are Hill's means for a dense polycrystal at 0 K. They say how a perfect crystal gives at first, and nothing of when it yields or breaks. Our DFT code, VASP or ABINIT gives the forces and stresses, and our own scripts fit the constants to them. Outside our DFT code they also relax the atoms, and they correct VASP's stress for its cutoff."}, "notes": ["VASP strained the relaxed crystal, in revTPSS."], "structure": {"cell": {"a": 9.928, "b": 8.964, "c": 5.225, "beta": 104.11}, "sites": [["Ca", "4e", 0, 0.198, 0.25], ["Fe", "4e", 0, 0.5857, 0.25], ["Si", "8f", 0.2115, 0.0951, 0.7683], ["O", "8f", 0.1207, 0.4063, 0.1543], ["O", "8f", 0.1352, 0.2503, 0.6749], ["O", "8f", 0.1488, 0.0215, 0.0111]], "relaxed_in": "revTPSS", "starting_structure": "a measured one from the Crystallography Open Database"}, "values": {"bulk_modulus_in_GPa": null, "shear_modulus_in_GPa": null, "Young's_modulus_in_GPa": null}, "notes_on_the_results": {"notes": ["Stiffness: no result. A strained cell's calculation didn't finish."]}, "run_times": {"this_calculation": ["The learned potential PET-OMat, finite-difference Hessian to precondition DFT's relaxation, 5 runs (40 atoms): 13 to 16 s each on 4 vCPUs (AMD EPYC), summing to 71 s.", "VASP, revTPSS relaxation in a fixed cell for the elastic constants, 3 runs (40 atoms, 112 k-points, spin-polarised): from 1.7 h (4 steps) to 4.8 h (5 steps) on 32 vCPUs, summing to 8.5 h.", "VASP, revTPSS relaxation in a fixed cell for the elastic constants, unfinished (40 atoms, 112 k-points, spin-polarised): 5.0 h on 32 vCPUs (Intel Xeon).", "Together these used 431 vCPU-hours."]}}